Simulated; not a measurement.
{"formula": "YZrCu2Ga2", "space_group": "P-6m2", "property": "optical response and colour of a metal", "method": {"name": "r²SCAN", "program": "dft", "known_error": "In our tests on 21 metals, its reflectance near 633 nm missed the measured one by 4 percentage points in the median, but by 19 to 28 in copper, TiN and AuAl₂, and in an earlier test by 38 in VN."}, "notes": ["The spectrum is that of independent particles, without local fields or spin–orbit coupling. The free electrons' damping isn't calculated, but taken as 0.1 eV. The transitions between bands are smeared by 0.1 eV, and their lifetimes, which would smooth peaks and dips, are left out.", "A reflectance is a flat surface's at normal incidence, and the colour is that of its mirror reflection in daylight. They and ε are means over polarisations. The film is free-standing and has that mean ε, and the sunlight is AM1.5G. The sphere is far smaller than the wavelength, and a value for a range is a mean over photon energy.", "r²SCAN puts the filled d bands of Cu too high, so any transitions from them begin too low, in a true metal by some tenths of an eV. These are the figures of the magnetic order that is given, and can change much with that order. The plasma energy and colour can be far off if the moments are false.", "The lowest plasmon is taken as the first energy at which ε₁ rises through zero with an ε₂ under 2, or under 5 if that zero is sharp. The strongest peak of energy loss can lie far higher. Over 8 eV ε₁ often grazes zero, so the plasmon can be many eV wide, and another zero could have counted. Its energy hasn't been tested against measurement."], "caution": "The crystal's structure or ground state is in some doubt; see the notes after the results.", "values": {"unscreened_plasma_energy_of_free_electrons_eV": 3.31, "least_unscreened_plasma_energy_over_polarisations_eV": 2.72, "polarisation_of_plasmon_and_onset": "across c", "lowest_plasmon_eV": 13.8, "interband_onset_eV": null, "reflectance_percent": {"450 nm": 44, "550 nm": 44, "633 nm": 47, "650 nm": 47}, "permittivity_at_633_nm": {"ε1": 0.11, "ε2": 15}, "interband_ε2": {"0.5 eV": 84, "0.75 eV": 35, "1 eV": 21, "1.25 eV": 25, "1.5 eV": 20, "2 eV": 15, "3 eV": 11, "5 eV": 9.9}, "colour_CIELAB": {"L*": 73, "a*": 2, "b*": 1, "C*": 2}, "sunlight_absorbed_by_an_opaque_piece_percent": 47, "daylight_through_a_10_nm_film_percent": 33, "width_of_hyperbolic_range_eV": 0.0, "absorption_of_a_small_sphere_in_water_um2_per_um3": {"400 to 700 nm": 17, "700 to 1350 nm": 7.0}, "mean_interband_ε2_from_800_to_2500_nm": 32}, "structure": {"cell": {"a": 4.246, "c": 6.876}, "sites": [["Y", "1a", 0, 0, 0], ["Zr", "1b", 0, 0, 0.5], ["Cu", "2h", "1/3", "2/3", 0.2972], ["Ga", "2i", "2/3", "1/3", 0.2746]], "relaxed_in": "r²SCAN", "starting_structure": "a calculated one from the Open Quantum Materials Database"}, "ground_state": {"method": "r²SCAN", "program": "dft", "energy_above_hull_meV_per_atom": 0, "magnetic_order": "ferromagnetic"}, "notes_on_the_results": {"notes": ["The free electrons' plasma energy is 3.31 eV (3.6 across c and 2.7 along c). The plasmon is given for light polarised across c, where the crystal conducts best. That polarisation's ε₁ first rises through zero at 1.08 eV, but with an ε₂ of 21 that is too damped to count as a plasmon. The lowest zero that is sharp, or has little loss, is the plasmon at 13.80 eV.", "Up to 8 eV, the mean ε₂ of the transitions between bands has a local peak of 85 at 0.5 eV. For light polarised across c, the ε₂ of the transitions between bands is already over 1 at 0.3 eV, the lowest energy that is looked at, so no onset is given. A clear window, in which it stays under 1 just above the plasmon, is looked for only where the plasmon lies under 5 eV.", "At 633 nm, by axis, ε is 1.9 + 11i across c and −3.5 + 25i along c. Depending on the polarisation, it reflects 40% across c and 60% along c, a contrast of 20 points.", "Between 0.5 and 5 eV, a small sphere of it in water absorbs with its most prominent peak at 3.64 eV, where its cross-section for each volume is 32 μm² per μm³ and ε is 0.18 + 7.0i for the polarisation that absorbs most. By 5 eV that cross-section has risen further, to 50. The sphere's plasmon needs ε₁ near −3.5 and a small ε₂.", "From 1.82 eV to 3.62 eV, ε₁ is negative for one polarisation and positive for another, and that is the widest of several such stretches. But to count as hyperbolic it has to be larger in size than ε₂ in both, and no such range is 0.05 eV wide. Within that stretch it comes nearest at 2.44 eV, where ε is 5.3 + 10i across c and −5.0 + 14i along c.", "The remaining notes are on the crystal's structure and ground state.", "DFT often gives a metal weak moments that the real one lacks, so this one's may not be real."]}, "run_times": {"this_property": ["r²SCAN single point with independent-particle optics (6 atoms, 1,008 k-points, 88 bands, k·p interpolation between the k-points, spin-polarised): 2.0 min on 4 vCPUs (AMD EPYC)."]}}